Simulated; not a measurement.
{"material": "amorphous Sn₅₉In₃₆Zn₅ oxide", "family": "amorphous oxide semiconductors", "design": {"base": "Sn", "second": "In", "second_percent": 36, "third": "Zn", "third_percent": 5, "fourth": null, "fourth_percent": 0}, "nominal_atomic_percent": {"In": 13.0, "O": 63.9, "Sn": 21.3, "Zn": 1.81}, "method": "The learned potential PET-MAD-S 1.6 cooled 6 melts of about 100 atoms (starting temperature 3400 to 4100 K) at 74 to 90 K/ps, with its pressure corrected to DFT's, to 45% of their starting temperature, and then to 300 K in a few ps. r²SCAN+rVV10 then relaxed each glass's atoms and volume at 0 K. Springs kept the hot anions from pairing. So fast a quench leaves more disorder than a real glass has, and the composition may really crystallise or unmix. VASP then calculated the cells in r²SCAN+rVV10 at one k-point, without spin. A cell counts as relaxed if no force is over 0.15 eV/Å. A learned potential proposes how the ions follow a strain or a field, and directions in which it slides are pinned. That can leave one cell's modulus a fifth too high. The moduli are Voigt's averages, an upper bound. Neighbours are counted within 1.32 times the cation's usual distance to its three nearest anions, and their means are over the cations. The mean bond length averages each kind of bond's median. The formation energy is from the elements' crystals and molecules, whose runs had their own cutoff and k-meshes, with no correction. The electrons' responses are plain r²SCAN's. ε∞ is from our DFT code, by perturbation theory on a 3×3×3 mesh, with the cells as VASP had relaxed them. The ions' part of κ is VASP's, with Born charges from a finite field at one k-point. The spectrum is VASP's, of independent electrons on a 3×3×3 mesh, with the empty bands raised by HSE06's shift. Tauc's line is fitted where α is 30,000 to 200,000 per cm, and no gap is given where it ends well below the cells' lowest transitions. The index is at 633 nm, from our DFT code's ε∞, with that spectrum's dispersion.", "check_against_measurements": {"summary": "Against measurements on dense films and bulk glasses of oxides and oxynitrides, this method's mean error, and its root-mean-square error in a change, were: density 1% low and 5% (45 cases); Young's modulus 18% low and 21% (29 cases); index 1% high and 3% (34 cases); dielectric constant κ 3% low and 37% (76 cases); Tauc gap 13% low and 23% (31 cases, and 1 with no value). Over amorphous materials of all sorts, they were 1% high and 2% for 50 bond lengths, and 1% high and 13% for 53 coordination numbers. No formation energy or thermal conductivity was compared. Those cases had ε∞ from VASP's finite field at one k-point, so the index and κ with our DFT code's ε∞ haven't been compared with measurements.", "properties": {"density": {"bar": "met", "least_change_taken_as_resolved": "12%"}, "Young's modulus": {"bar": "missed, with an error in a change of 21% (23% among films), against a bar of 11% and 64% for predicting no change", "least_change_taken_as_resolved": "26%"}, "refractive index": {"bar": "missed, with an error in a change of 4.1% among films, against a bar of 3.5% and 19% for predicting no change", "least_change_taken_as_resolved": "7%"}, "dielectric constant κ": {"bar": "missed, with an error in a change of 37% (45% among films), against a bar of 15% and 90% for predicting no change", "least_change_taken_as_resolved": "57%"}, "mean bond length": {"bar": "missed, with an error in a change of 2.7% among films, against a bar of 2% and 22% for predicting no change", "least_change_taken_as_resolved": "4%"}, "mean coordination number": {"bar": "missed, with an error in a change of 13% (15% among films), against a bar of 10% and 69% for predicting no change", "least_change_taken_as_resolved": "17%"}}}, "density_g_per_cm3": {"mean": 6.635, "standard_error": 0.045, "cells": 6}, "youngs_modulus_gpa": {"mean": 114.879, "standard_error": 2.798, "cells": 6}, "refractive_index": {"mean": 2.158, "standard_error": 0.016, "cells": 4}, "static_dielectric_constant": {"mean": 16.004, "standard_error": 0.82, "cells": 4}, "mean_coordination": {"mean": 5.745, "standard_error": 0.067, "cells": 6}, "mean_bond_length_angstrom": {"mean": 2.097, "standard_error": 0.004, "cells": 6}, "formation_energy_ev_per_atom": {"mean": -1.757, "standard_error": 0.004, "cells": 6}, "reuss_lower_bound_on_youngs_modulus_gpa": 103.183, "neighbours": {"In": {"O": {"number": 5.769, "median_distance_angstrom": 2.164}}, "O": {"In": {"number": 1.178, "median_distance_angstrom": 2.164}, "Sn": {"number": 1.942, "median_distance_angstrom": 2.064}, "Zn": {"number": 0.128, "median_distance_angstrom": 1.988}}, "Sn": {"O": {"number": 5.843, "median_distance_angstrom": 2.064}}, "Zn": {"O": {"number": 4.455, "median_distance_angstrom": 1.988}}}, "notes_on_the_results": {"remarks": ["HSE06's highest filled and lowest empty levels at Γ, which may be a defect's, lie 1.82, 2.37, 2.03, 2.44 eV apart in the cells. It puts the six levels on each side of the gap 1.12 eV further apart, on average, than r²SCAN does.", "No Tauc gap is given, since the fitted line ends below the cells' lowest transitions.", "The cells' own indices are 2.170, 2.123, 2.195, 2.143, and those cells' mean density is 6.685 g/cm³."]}, "run_times": ["r²SCAN response to a field in our DFT code, 4 runs (97 to 103 atoms): 28 to 33 s each on one H100."]}